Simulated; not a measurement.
{"formula": "SrYF5", "space_group": "C2/c", "property": "point defect", "of": {"defect": "interstitial H"}, "method": {"name": "r²SCAN supercell at one k-point, searched from several starting structures in PBEsol, relaxed in VASP, given its energies by single points in our DFT code, corrected for its size, and set against HSE06's band edges", "program": "VASP 6.6.1 for the supercells' structures, with our DFT code for their energies, our DFT code for the band edges and the permittivity, and pydefect 0.10.1 for the correction", "known_error": "Hydrogen's levels were 0.07 eV from measured ones on average in eight semiconductors, though in wide gaps it came out deep where a shallow state is also seen; formation energies were 0.5 eV off for Schottky and Frenkel pairs, nearly all in halides, and a like calculation of neutral oxygen vacancies was 0.8 eV off. All those tests but the oxygen vacancies' had VASP's energies for the supercells, and not our DFT code's. The cells weren't relaxed again in our DFT code, which would usually change the energies only slightly."}, "notes": ["Charges from +1 to −1 were calculated, in a supercell of 56 atoms whose images lie 9.8 Å apart. There, at one mean-value k-point, away from Γ, VASP relaxed eleven defect structures with PBEsol, and then, with r²SCAN, the best at each charge that the defect held. A relaxation stops, often at its first step in the second functional, once it is predicted to gain under 4 meV more in the first or 8 meV in the second, and that gain is counted. One that runs out of steps may have up to 50 meV left. The size correction (after Kumagai and Oba) uses a static permittivity of 8 to 32 by axis.", "Only its likeliest places were calculated, so a lower one may have been missed. Only the nearest neighbours are listed, so longer bonds may be left out. HSE06 often makes so wide a gap too narrow, by a few tenths of an eV or, in the widest, by over 2 eV, so levels may lie further from one edge or both than is given, and one just inside the true gap may be missed. The edges' error also passes into the formation energies of charged states, and of those with a shallow or localised carrier.", "The remaining notes are on the crystal's structure and ground state.", "The gap of a halide in r²SCAN is typically 25 to 35% too narrow, by our tests."], "structure": {"cell": {"a": 4.289, "b": 15.66, "c": 5.673, "beta": 93.2}, "sites": [["Sr", "4e", 0, 0.1766, 0.25], ["Y", "4e", 0, 0.4239, 0.25], ["F", "4e", 0, 0.8757, 0.25], ["F", "8f", 0.0081, 0.3106, 0.0007], ["F", "8f", 0.2354, 0.4617, 0.6028]], "relaxed_in": "r²SCAN", "starting_structure": "a calculated one, made by putting other elements into a structure from the Materials Project or the Crystallography Open Database and relaxing it with the learned potential PET-OMat"}, "values": {"host_band_gap_eV": 9.48, "stable_charges": [1, -1], "transition_levels": [{"charges": "+1/-1", "above_valence_band_eV": 6.21, "below_conduction_band_eV": 3.27}], "formation_energy_with_fermi_level_at_valence_band_top_eV": {"+1": -3.65, "0": 3.56, "-1": 8.77}, "formation_energy_with_fermi_level_in_mid_gap_eV": 1.09, "growth_for_these_energies": {"favours_the_defect": "most", "chemical_potentials_from_elements_at_0_K_eV": {"H": -0.71}, "in_equilibrium_with": ["H₂ gas at 1000 K and 1 bar"]}}, "ground_state": {"method": "r²SCAN", "program": "our DFT code", "energy_above_hull_meV_per_atom": 16, "magnetic_order": "none"}, "notes_on_the_results": {"notes": ["Aligned by the mean electrostatic potential, HSE06's valence-band top lies 1.06 eV below r²SCAN's, and its conduction-band bottom 0.38 eV above r²SCAN's, whose gap is 8.04 eV with the supercell's settings. Unless it is said below, a deep level stays put while those edges move, so its depth changes by that edge's shift.", "The formation energies and levels are from single points in our DFT code with r²SCAN, at the same k-point, on the structures that VASP relaxed: the perfect cell's and the defect's at charges of +1, 0 and −1. The elements' energies are our DFT code's too, as the chemical potentials are. The structures, the spins and the orbitals that decide which states count are VASP's. So are r²SCAN's own gap and band edges above.", "The level (+1/−1) takes more than one electron at once (negative U), and there the charge 0 lies 1.00 eV higher.", "At a charge of +1, it has 2 F at 1.14 Å. At a charge of −1, it has 2 Y at 2.01 to 2.25 Å, 4 F at 2.26 to 2.45 Å and 1 Sr at 2.35 Å.", "H₂ is taken as no richer than at 1000 K and 1 bar, and all else is at 0 K. Steam and hydrogen's other gaseous compounds are counted only as solids at 0 K, so in a crystal that hydrogen reduces easily the true formation energy is higher. With the Fermi level less than 3.65 eV above the valence-band top, or less than 0.71 eV below the conduction-band bottom, its energy is below zero, so it would form until it had pushed the Fermi level back."]}, "run_times": {"this_property": ["Our DFT code, r²SCAN single point (14 atoms, 48 k-points): 7 s on 4 vCPUs (AMD EPYC).", "Our DFT code, HSE06 single point with band energies (14 atoms, 36 k-points, bands at 3 k-points): 39 s on 16 vCPUs (AMD EPYC).", "Our DFT code, r²SCAN single point with band energies (14 atoms, 108 k-points, bands at 4 k-points): 11 s on 4 vCPUs (AMD EPYC).", "Our DFT code, r²SCAN DFPT Γ-point phonons, permittivity and Born charges with their ground state (14 atoms, 48 k-points, further k-points of its own for the field's response): 29 s on 16 vCPUs (AMD EPYC).", "pydefect, finite-size charge corrections, 11 runs: 2 s each on 4 vCPUs, summing to 22 s.", "Our DFT code, r²SCAN single point, 4 runs (1 k-point): from 7 s (56 atoms) to 38 s (57 atoms, charged cell) on 4 vCPUs (Intel Xeon), summing to 1.8 min.", "Its runs, timed or not, include those on the perfect crystal, and any on an element, but not those behind its hull of competing phases."]}}